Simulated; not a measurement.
{"formula": "Li2CaGeO4", "space_group": "I-42m", "property": "point defect", "of": {"defect": "Li vacancy"}, "method": {"name": "r²SCAN supercell at one k-point, searched from several starting structures in PBEsol, corrected for its size, and set against HSE06's band edges", "program": "VASP 6.6.1, with our DFT code for the band edges and the permittivity, and pydefect 0.10.1 for the correction", "known_error": "This sort of defect wasn't checked systematically, but donors' levels deeper than 0.1 eV were 0.4 eV from measured ones on average, and anion vacancies' 0.6 eV, and localised holes were up to 0.8 eV too deep; formation energies were 0.5 eV off for Schottky and Frenkel pairs, nearly all in halides, and a like calculation of neutral oxygen vacancies was 0.8 eV off."}, "notes": ["Charges from +3 to −1 were calculated, in a supercell of 64 atoms whose images lie 9.8 Å apart. There, at one mean-value k-point, away from Γ, VASP relaxed 13 defect structures with PBEsol, and then, with r²SCAN, the best at each charge that the defect held. A relaxation stops, often at its first step in the second functional, once it is predicted to gain under 4 meV more in the first or 8 meV in the second, and that gain is counted. One that runs out of steps may have up to 50 meV left. The size correction (after Kumagai and Oba) uses a static permittivity of 8.2 to 12.1 by axis.", "The remaining notes are on the crystal's structure and ground state.", "The gap in r²SCAN is typically 20 to 30% too narrow, by our tests."], "caution": "Some of these results are doubtful; see the notes after them.", "structure": {"cell": {"a": 5.124, "c": 6.583}, "sites": [["Li", "4d", 0, 0.5, 0.25], ["Ca", "2a", 0, 0, 0], ["Ge", "2b", 0, 0, 0.5], ["O", "8i", 0.2019, 0.2019, 0.3508]], "relaxed_in": "r²SCAN", "starting_structure": "a measured one from the Crystallography Open Database"}, "values": {"host_band_gap_eV": 6.17, "stable_charges": [0, -1], "further_charges_may_be_stable": true, "transition_levels": [{"charges": "0/-1", "above_valence_band_eV": 1.52, "below_conduction_band_eV": 4.66, "kind": "hole localised at the defect"}], "formation_energy_with_fermi_level_at_valence_band_top_eV": {"+1": 2.2, "0": 1.97, "-1": 3.49}, "formation_energy_with_fermi_level_in_mid_gap_eV": 0.4, "growth_for_these_energies": {"favours_the_defect": "most", "chemical_potentials_from_elements_at_0_K_eV": {"Li": -2.86}, "in_equilibrium_with": ["O₂ gas at 1000 K and 1 bar", "solid Ca₂GeO₄ from the Materials Project", "solid Li₂GeO₃ from the Materials Project"]}, "opposite_growth": {"chemical_potentials_from_elements_at_0_K_eV": {"Li": -1.33}, "in_equilibrium_with": ["elemental Ge", "solid Li₄GeO₄ from the Materials Project", "solid CaO from the Materials Project"], "adds_to_formation_energy_eV": 1.52}, "unpaired_electrons": {"0": 1, "-1": 0}, "capture_of_a_carrier": {"charge_before": 0, "captures": "electron", "zero_phonon_line_eV": 4.66, "relaxation_energy_eV": 1.28, "mean_phonon_energy_meV": 57, "huang_rhys_factor": 22.7, "classical_barrier_to_nonradiative_capture_eV": 2.21, "emission_peak_if_radiative_eV": 3.37, "emission_width_at_300_K_eV": 0.71}}, "ground_state": {"method": "r²SCAN", "program": "our DFT code", "energy_above_hull_meV_per_atom": 0, "magnetic_order": "none"}, "notes_on_the_results": {"notes": ["Aligned by the mean electrostatic potential, HSE06's valence-band top lies 0.83 eV below r²SCAN's, and its conduction-band bottom 0.25 eV above r²SCAN's, whose gap is 5.09 eV with the supercell's settings. Unless it is said below, a deep level stays put while those edges move, so its depth changes by that edge's shift.", "At the level (0/−1) the hole is localised on a single O (one with 2 Ca, 1 Ge and 1 Li neighbours). Its energy is taken from the orbital that it empties, in the distorted cell with that orbital filled, since r²SCAN would spread it out, and moves with the valence-band top from r²SCAN to HSE06. It isn't known whether the defect can turn positive, since no starting structure put a second hole into the first one's distortion.", "At a charge of −1, its 4 nearest O (at first 1.96 Å away) move about 0.1 Å outwards. At a charge of 0 the defect has the localised hole. 73% of its orbital is on one O, with 14% on another O nearby. The first O's bond to Ge, of 1.76 Å, lengthens by 0.06 Å, its bond to Li, of 1.90 Å, lengthens by 0.15 Å, and its 2 bonds to Ca, of 2.30 to 2.51 Å, lengthen by between 0.14 and 0.26 Å.", "At a charge of +1 it or the atoms near it can rearrange, but the best such structure that was found misses being stable by 0.23 eV where it comes nearest: one O atom nearby moves 1.3 Å, and then has 1 O at 1.53 Å.", "At a charge of 0 the defect can capture an electron from the conduction-band bottom, which frees 4.66 eV. The atoms then move, by 2.7 amu^½ Å in mass-weighted distance, and give 1.28 eV to phonons, so the emission peaks at 3.37 eV. Of that relaxation, 0.47 eV is the correction for the cell's size, mostly for the ions' polarisation beyond it. The motion and its forces are only those within the cell. By the forces that set off that motion, the phonons' mean energy is 57 meV, and so the Huang–Rhys factor is 23. That makes the band 0.63 eV wide at half its height in the cold, and 0.71 eV at 300 K. The two states' parabolas cross 2.2 eV up, which is the classical barrier to capture without light. Any error in HSE06's gap passes into these energies. Stiff modes rule the phonons' mean energy, so the Huang–Rhys factor is a lower bound. In our tests in GaN, this method's emission peaks were 0.15 to 0.9 eV too low.", "With the Fermi level at the valence-band top, Ge on Li's site and a distant vacancy of Ge together cost 3.2 eV less, so there this vacancy may turn into such a pair. By this method a hole also traps itself in the perfect crystal, by 0.67 eV, so no more than the rest of its depth binds it to the defect.", "O₂ is taken as no richer than at 1000 K and 1 bar, and all else is at 0 K. With the Fermi level less than 2.68 eV below the conduction-band bottom its energy is below zero, so it would form until it had pushed the Fermi level back.", "Only the nearest neighbours are listed, so longer bonds may be left out. HSE06 often makes so wide a gap too narrow, by a few tenths of an eV or, in the widest, by over 2 eV, so levels may lie further from one edge or both than is given, and one just inside the true gap may be missed. The edges' error also passes into the formation energies of charged states, and of those with a shallow or localised carrier."]}, "run_times": {"this_property": ["Our DFT code, r²SCAN single point (8 atoms, 5×5×5 k-mesh): 5 s on 4 vCPUs (AMD EPYC).", "Our DFT code, HSE06 single point with band energies (8 atoms, 75 k-points, bands at 3 k-points): 18 s on 16 vCPUs (AMD EPYC).", "Our DFT code, r²SCAN single point with band energies (8 atoms, 6×6×6 k-mesh, bands at 4 k-points): 7 s on 4 vCPUs (AMD EPYC).", "Our DFT code, r²SCAN DFPT Γ-point phonons, permittivity and Born charges with their ground state (8 atoms, 5×5×5 k-mesh, further k-points of its own for the field's response): 22 s on 4 vCPUs (AMD EPYC).", "pydefect, finite-size charge corrections, 17 runs: 2 to 3 s each on 4 vCPUs, summing to 37 s.", "Its runs, timed or not, include those on the perfect crystal, and any on an element, but not those behind its hull of competing phases."]}}